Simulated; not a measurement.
{"formula": "NbV6Mo12", "space_group": "P-1", "property": "Bader charges", "method": {"name": "r²SCAN, with Bader's analysis of the density", "program": "our DFT code", "known_error": "In our tests on over 100 crystals, our DFT code's and VASP's mean charges of an element differed by 0.01 e in the median, and by about 0.3 e at most, in perchlorates, where our DFT code's match a calculation with all the electrons."}, "notes": ["Sites are numbered by element in the order of the structure's list, and are given only where an element's atoms differ by 0.05 e or more.", "A Bader charge is not an oxidation state: in a salt it's usually smaller, and in an alloy it also counts how the atoms share the space.", "Our own script averages the atoms' charges, and gives any maximum of the density on a bond between two like atoms of a non-metal or metalloid to those atoms.", "Electrons between the atoms, as in an electride, count as an atom's unless the density has a maximum there."], "structure": {"cell": {"a": 5.151, "b": 6.759, "c": 9.191, "alpha": 105.76, "beta": 104.93, "gamma": 102}, "sites": [["Nb", "1a", 0, 0, 0], ["V", "2i", 0.1069, 0.8442, 0.5249], ["V", "2i", 0.27, 0.1072, 0.3197], ["V", "2i", 0.425, 0.3733, 0.1066], ["Mo", "2i", 0.0533, 0.4203, 0.266], ["Mo", "2i", 0.1551, 0.2604, 0.7866], ["Mo", "2i", 0.2125, 0.6816, 0.0538], ["Mo", "2i", 0.3154, 0.5253, 0.5789], ["Mo", "2i", 0.3677, 0.9466, 0.8387], ["Mo", "2i", 0.4781, 0.7918, 0.3722]], "relaxed_in": "r²SCAN", "starting_structure": "a calculated one from the Alexandria database"}, "values": {"mean_charges_e": {"Nb": 0.41, "V": 0.63, "Mo": -0.35}, "charges_of_unlike_sites_e": {"V1": 0.62, "V2": 0.61, "V3": 0.67, "Mo1": -0.29, "Mo2": -0.38, "Mo3": -0.3, "Mo4": -0.33, "Mo5": -0.41, "Mo6": -0.4}, "mean_basin_volumes_Å3": {"Nb": 15.1, "V": 11.2, "Mo": 16.8}}, "ground_state": {"method": "r²SCAN", "program": "our DFT code", "energy_above_hull_meV_per_atom": 23, "magnetic_order": "none"}, "run_times": {"this_property": ["Our DFT code, r²SCAN single point with Bader charges (19 atoms, 350 k-points): 2.3 min on 16 vCPUs (Intel Xeon)."]}}